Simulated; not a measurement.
{"formula": "CaMg(AsO4)F", "space_group": "C2/c", "property": "Seebeck coefficient against doping and temperature", "of": {"carriers": "holes"}, "method": {"name": "Boltzmann equation at a constant relaxation time, on HSE06's bands with spin–orbit coupling, as our own script fitted them to its levels and r²SCAN's", "program": "The DFT code and BoltzTraP2 26.3.1", "known_error": "In our only tests with gaps over 1 eV in r²SCAN, on three oxides and TiCoSb, whose gaps reach 2.2 eV, it fell short of all 14 measured coefficients, typically by a third."}, "notes": ["BoltzTraP2 interpolated the bands from 152 k-points that symmetry leaves distinct, and misses further points near the edges by about 1 meV.", "Each mass is that of one parabolic band with as many holes and the same conductivity or Seebeck coefficient.", "The values without an axis are for grains of all orientations side by side. In so low a symmetry the axes are the conductivity's principal ones, which are found anew at each doping and temperature.", "While one sign of carrier conducts, the coefficient depends on how the relaxation time changes with energy, and not on its length. The second set of values has scattering in proportion to the density of states, which in doped crystals missed measurements by more, nearly always falling short, and sometimes had the wrong sign.", "Doping only moves the Fermi level in the static crystal's bands, which is crude at 10²¹ per cm³. Phonon drag and polarons are left out, and whether the crystal can be so doped or so heated isn't calculated.", "The remaining notes are on the crystal's structure and ground state.", "The gap in r²SCAN is typically 20 to 30% too narrow, by our tests."], "caution": "Some of these results are doubtful; see the notes after them.", "values": {"net_doping_per_cm3": [1e+18, 1e+19, 1e+20, 1e+21], "seebeck_coefficient_microvolt_per_K": {"300 K": [722, 525, 332, 175], "600 K": [847, 649, 451, 260], "900 K": [890, 692, 494, 297]}, "seebeck_coefficient_with_scattering_by_density_of_states_microvolt_per_K": {"300 K": [626, 428, 233, 68], "600 K": [754, 556, 359, 176], "900 K": [828, 630, 433, 242]}, "seebeck_coefficient_by_axis_microvolt_per_K": {"best conducting": {"300 K": [722, 524, 332, 178], "600 K": [844, 645, 448, 256], "900 K": [882, 684, 485, 288]}, "second": {"300 K": [738, 541, 347, 184], "600 K": [862, 663, 466, 274], "900 K": [902, 704, 506, 309]}, "third": {"300 K": [703, 505, 311, 153], "600 K": [830, 632, 435, 247], "900 K": [889, 690, 492, 298]}}, "conductivity_over_relaxation_time_1e18_per_ohm_m_s": {"300 K": [0.0049, 0.049, 0.48, 4.1], "600 K": [0.0033, 0.033, 0.33, 3.1], "900 K": [0.0026, 0.026, 0.26, 2.5]}, "conductivity_over_relaxation_time_by_axis_1e18_per_ohm_m_s": {"best conducting": {"300 K": [0.0072, 0.072, 0.7, 6.0], "600 K": [0.0049, 0.049, 0.48, 4.6], "900 K": [0.0037, 0.037, 0.37, 3.6]}, "second": {"300 K": [0.0042, 0.042, 0.42, 3.8], "600 K": [0.0033, 0.033, 0.32, 3.1], "900 K": [0.0027, 0.027, 0.27, 2.7]}, "third": {"300 K": [0.0033, 0.033, 0.32, 2.4], "600 K": [0.0019, 0.019, 0.19, 1.7], "900 K": [0.0014, 0.014, 0.14, 1.4]}}, "fermi_level_below_the_valence_band_top_eV": {"300 K": [-0.15, -0.09, -0.03, 0.04], "600 K": [-0.38, -0.26, -0.14, -0.01], "900 K": [-0.63, -0.45, -0.27, -0.09]}, "conductivity_mass_in_electron_masses": {"300 K": [5.7, 5.8, 5.9, 6.9], "600 K": [8.5, 8.5, 8.5, 9.0], "900 K": [11, 11, 11, 11]}, "seebeck_mass_in_electron_masses": {"300 K": [5.9, 5.9, 6.1, 7.7], "600 K": [7.7, 7.7, 7.8, 8.0], "900 K": [7.2, 7.2, 7.2, 7.1]}, "highest_power_factor_over_relaxation_time_1e10_W_per_m_K2_s": {"300 K": 13, "600 K": 21, "900 K": 22}, "doping_at_that_power_factor_per_cm3": {"300 K": 1e+21, "600 K": 1e+21, "900 K": 1e+21}, "seebeck_coefficient_at_that_power_factor_microvolt_per_K": {"300 K": 175, "600 K": 260, "900 K": 297}, "gap_of_these_bands_eV": 6.32}, "structure": {"cell": {"a": 6.698, "b": 8.944, "c": 7.066, "beta": 113.42}, "sites": [["Ca", "4e", 0, 0.3322, 0.25], ["Mg", "4a", 0, 0, 0], ["As", "4e", 0, 0.6787, 0.25], ["O", "8f", 0.1133, 0.2152, 0.6203], ["O", "8f", 0.179, 0.438, 0.9231], ["F", "4e", 0, 0.0818, 0.25]], "relaxed_in": "r²SCAN", "starting_structure": "a calculated one from the Materials Project"}, "ground_state": {"method": "r²SCAN", "program": "dft", "energy_above_hull_meV_per_atom": 0, "magnetic_order": "none"}, "notes_on_the_results": {"notes": ["The holes are so heavy that they may hop rather than move in bands, which the calculation assumes.", "The bands are r²SCAN's, corrected by a fit to HSE06's own levels at 40 k-points. Near the edges the fit misses a point that is left out of it by about 2 meV, on average.", "The bands have a gap of 6.32 eV, against a gap of 5.11 eV in r²SCAN with spin–orbit coupling.", "Within 0.3 eV of their top, the valence bands have maxima at Γ (one valley), at a point near k = (0.22, 0, −0.28) (2 valleys, 0.09 eV lower), at Γ (one valley, 0.09 eV lower), at the zone-boundary point k = (0.5, 0.5, −0.5) (2 valleys, 0.26 eV lower) and further off at other points. Here k is in the reciprocal axes of the conventional cell. Valleys with a barrier of under 15 meV between them count as one.", "The highest power factor is sought among the dopings of 10¹⁷ to 10²¹ per cm³ that give the coefficient the carriers' own sign, and leave the Fermi level within 0.5 eV of the gap. At 300, 600 and 900 K it is still rising at one of those limits.", "The remaining notes are on the crystal's structure and ground state.", "The crystal's relaxation began in space group Cc with 16 atoms in the primitive cell, and ended within 0.03 Å of the higher symmetry of space group C2/c."]}, "run_times": {"this_property": ["r²SCAN+SOC single point with band energies, 4 runs (16 atoms, 48 k-points): from 13 s (bands at 10 k-points) to 37 s (bands at 72 k-points) on 16 vCPUs (AMD EPYC), summing to 1.7 min.", "Gaussian-process model of a hybrid's correction to the bands, 3 runs: 1 to 3 s each on 4 vCPUs (AMD EPYC), summing to 6 s.", "HSE06+SOC single point with band energies, 2 runs (16 atoms, 3×3×3 k-mesh, light settings): 1.7 min (bands at 12 k-points) and 1.8 min (bands at 18 k-points) on 16 vCPUs (AMD EPYC).", "BoltzTraP2, band interpolation and Boltzmann transport (16 atoms, 11 bands, 152 irreducible k-points): 8 s on 4 vCPUs (AMD EPYC).", "BoltzTraP2, band interpolation and search for valleys (16 atoms, 11 bands, 152 irreducible k-points): 4 s on 4 vCPUs (AMD EPYC).", "Together these used 85 vCPU-minutes."]}}